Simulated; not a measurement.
{"formula": "Sr2LaTaO6", "space_group": "P2_1/c", "property": "Seebeck coefficient against doping and temperature", "of": {"carriers": "holes"}, "method": {"name": "Boltzmann equation at a constant relaxation time, on r²SCAN's bands with spin–orbit coupling", "program": "The DFT code and BoltzTraP2 26.3.1", "known_error": "In our only tests with gaps over 1 eV in r²SCAN, on three oxides and TiCoSb, whose gaps reach 2.2 eV, it fell short of all 14 measured coefficients, typically by a third. Our checks add no k-points between the lines that a note describes, so a value can occasionally be off by several times what they show, above all where many bands cross near an edge, as in a supercell."}, "notes": ["Each mass is that of one parabolic band with as many holes and the same conductivity or Seebeck coefficient.", "The values without an axis are for grains of all orientations side by side. In so low a symmetry the axes are the conductivity's principal ones, which are found anew at each doping and temperature.", "While one sign of carrier conducts, the coefficient depends on how the relaxation time changes with energy, and not on its length. The second set of values has scattering in proportion to the density of states, which in doped crystals missed measurements by more, nearly always falling short, and sometimes had the wrong sign.", "Doping only moves the Fermi level in the static crystal's bands, which is crude at 10²¹ per cm³. Phonon drag and polarons are left out, and whether the crystal can be so doped or so heated isn't calculated.", "The remaining notes are on the crystal's structure and ground state.", "In a wide-gap oxide of Ti, V, Nb, Ta, Mo or W, the gap in r²SCAN is typically 0 to 15% below the measured edge of absorption, by our tests."], "caution": "Some of these results are doubtful; see the notes after them.", "values": {"net_doping_per_cm3": [1e+18, 1e+19, 1e+20, 1e+21], "seebeck_coefficient_microvolt_per_K": {"300 K": [786, 588, 390, 192], "600 K": [833, 634, 436, 236], "900 K": [864, 665, 467, 268]}, "seebeck_coefficient_with_scattering_by_density_of_states_microvolt_per_K": {"300 K": [776, 578, 380, 189], "600 K": [834, 635, 437, 238], "900 K": [859, 660, 462, 262]}, "seebeck_coefficient_by_axis_microvolt_per_K": {"best conducting": {"300 K": [783, 584, 386, 188], "600 K": [824, 625, 427, 226], "900 K": [849, 651, 452, 253]}, "second": {"300 K": [790, 591, 393, 198], "600 K": [843, 645, 446, 247], "900 K": [877, 678, 480, 282]}, "third": {"300 K": [791, 593, 395, 197], "600 K": [842, 644, 445, 246], "900 K": [879, 680, 482, 284]}}, "conductivity_over_relaxation_time_1e18_per_ohm_m_s": {"300 K": [0.0042, 0.042, 0.42, 4.0], "600 K": [0.0033, 0.033, 0.33, 3.1], "900 K": [0.0027, 0.027, 0.27, 2.6]}, "conductivity_over_relaxation_time_by_axis_1e18_per_ohm_m_s": {"best conducting": {"300 K": [0.0068, 0.068, 0.68, 6.4], "600 K": [0.0051, 0.051, 0.51, 4.8], "900 K": [0.0039, 0.039, 0.39, 3.8]}, "second": {"300 K": [0.0032, 0.032, 0.32, 3.0], "600 K": [0.0027, 0.027, 0.27, 2.6], "900 K": [0.0023, 0.023, 0.23, 2.2]}, "third": {"300 K": [0.0025, 0.025, 0.25, 2.4], "600 K": [0.0021, 0.021, 0.21, 2.0], "900 K": [0.0018, 0.018, 0.18, 1.8]}}, "fermi_level_below_the_valence_band_top_eV": {"300 K": [-0.18, -0.12, -0.06, 0.0], "600 K": [-0.41, -0.29, -0.17, -0.04], "900 K": [-0.65, -0.47, -0.29, -0.11]}, "conductivity_mass_in_electron_masses": {"300 K": [6.7, 6.7, 6.8, 7.1], "600 K": [8.6, 8.6, 8.6, 9.0], "900 K": [11, 11, 11, 11]}, "seebeck_mass_in_electron_masses": {"300 K": [9.7, 9.7, 9.6, 9.0], "600 K": [6.9, 6.9, 6.9, 6.5], "900 K": [5.9, 5.9, 5.8, 5.7]}, "highest_power_factor_over_relaxation_time_1e10_W_per_m_K2_s": {"300 K": 15, "600 K": 18, "900 K": 19}, "doping_at_that_power_factor_per_cm3": {"300 K": 1e+21, "600 K": 1e+21, "900 K": 1e+21}, "seebeck_coefficient_at_that_power_factor_microvolt_per_K": {"300 K": 192, "600 K": 236, "900 K": 268}, "gap_of_these_bands_eV": 4.27}, "structure": {"cell": {"a": 5.889, "b": 6.069, "c": 10.254, "beta": 124.73}, "sites": [["Sr", "4e", 0.2606, 0.0467, 0.7475], ["La", "2a", 0, 0, 0], ["Ta", "2d", 0.5, 0, 0.5], ["O", "4e", 0.1748, 0.0415, 0.2751], ["O", "4e", 0.2741, 0.6826, 0.048], ["O", "4e", 0.3829, 0.2286, 0.0601]], "relaxed_in": "r²SCAN", "starting_structure": "a calculated one from the Alexandria database"}, "ground_state": {"method": "r²SCAN", "program": "dft", "energy_above_hull_meV_per_atom": 5, "magnetic_order": "none"}, "notes_on_the_results": {"notes": ["The holes are so heavy that they may hop rather than move in bands, which the calculation assumes.", "The bands have a gap of 4.27 eV, against a gap of 4.31 eV without spin–orbit coupling. r²SCAN puts empty f bands too low and filled ones too high, so these results would be unreliable if the narrow f bands of La lay near a band edge, which this calculation doesn't tell.", "Within 0.3 eV of their top, the valence bands have maxima at the zone-boundary point k = (0.5, 0, 0) (one valley), at a point near k = (0.12, 0.33, −0.49) (4 valleys, 0.01 eV lower), at the zone-boundary point k = (0, 0.5, 0.5) (one valley, 0.04 eV lower), at the zone-boundary point k = (0.5, 0.5, −0.5) (one valley, shared by 2 bands, 0.23 eV lower) and further off at other points. Here k is in the reciprocal axes of the conventional cell. Valleys with a barrier of under 15 meV between them count as one. Where two bands cross, the interpolation can make the crossing look like a valley.", "The sums count the calculated bands' states within 1.2 eV of the band edges, with BoltzTraP2's limit on the Fermi function's argument (fd._FD_XMAX) set to 60. For the second set, our script finds the mean squared velocity at each energy in bins of 0.005 meV, on up to eight randomly shifted k-meshes.", "BoltzTraP2 interpolated the bands from 1,104 k-points that symmetry leaves distinct, and misses further points near the edges by about 1 meV. The crystal's lattice planes lie up to 8.4 Å apart, so each k-point near a band edge was put on a line of 16 across the zone, at right angles to those planes. As a check, the sums were repeated with lines of half as many, and with a Fourier series that is smoother from one line to the next, each time with other random shifts. That changes the given tables of Seebeck coefficients and conductivities by 2% or less, with a coefficient's size taken as at least 86 μV/K and at most 500.", "The highest power factor is sought among the dopings of 10¹⁷ to 10²¹ per cm³ that give the coefficient the carriers' own sign, and leave the Fermi level within 0.5 eV of the gap. At 300, 600 and 900 K it is still rising at one of those limits."]}, "run_times": {"this_property": ["r²SCAN+SOC single point with band energies, 2 runs (20 atoms, 36 k-points): 28 s (bands at 45 k-points) and 96 s (bands at 172 k-points) on 16 vCPUs.", "r²SCAN+SOC single point with band energies, 4 runs (20 atoms, 36 k-points): from 3.8 min to 7.3 min (both of those: bands at 233 k-points) on 16 vCPUs (Intel Xeon), summing to 19 min.", "BoltzTraP2, band interpolation and Boltzmann transport, 3 runs (20 atoms, 24 bands): from 30 s (560 irreducible k-points) to 35 s (1,104 irreducible k-points) on 4 vCPUs, summing to 98 s.", "BoltzTraP2, band interpolation and search for valleys (20 atoms, 24 bands, 177 irreducible k-points): 2 s on 4 vCPUs (AMD EPYC).", "Together these used 5.9 vCPU-hours."]}}